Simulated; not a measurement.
{"formula": "Sc6Ir7Ga16", "space_group": "Fm-3m", "property": "relaxed structure and formation energy", "method": {"name": "r²SCAN", "program": "dft", "known_error": "On alloys and other crystals with few anions or none in our tests, it missed measured formation enthalpies by 0.05 eV per atom and volumes by 1.5% on average. Its competing phases and elements may have used one too. Put on one zero, their energies agreed within 0.13 meV per atom in nine of ten, but about one magnetic run in fifty ended in another state."}, "notes": ["A learned potential took the relaxation's first steps, and DFT finished it. No distortion of lower symmetry was looked for, except any that an order of spins or orbitals brings, so the crystal may be unstable against one.", "The values with spin–orbit coupling rest on a further run, with no atom moved. All the others leave it out.", "The hull is built from a list of measured and predicted phases of these elements, in the same method. Most of those were relaxed by a learned potential and then loosely by DFT, which in a few left the potential's cell as it was.", "In our tests the cohesive energies of 22 transition metals missed by 0.4 eV per atom on average, and a compound carries its elements' errors in proportion.", "The states at the Fermi level are averaged over about 0.1 eV.", "A label such as Ir1 counts that element's sites, in the structure's order.", "The formation energy is relative to hcp Sc (ferromagnetic in r²SCAN, unlike the real metal; the moments lower it by about 40 meV per atom), fcc Ir and α-Ga.", "Our list of phases has no other structure of this formula, so none was compared."], "structure": {"cell": {"a": 12.351}, "sites": [["Sc", "24e", 0.2792, 0, 0], ["Ir", "4a", 0, 0, 0], ["Ir", "24d", 0, 0.25, 0.25], ["Ga", "32f", 0.1244, 0.1244, 0.1244], ["Ga", "32f", 0.3464, 0.3464, 0.3464]], "relaxed_in": "r²SCAN", "before_relaxation": {"source": "a calculated one from the Materials Project", "space_group": "Fm-3m", "cell": {"a": 12.361}, "sites": [["Sc", "24e", 0.2795, 0, 0], ["Ir", "4a", 0, 0, 0], ["Ir", "24d", 0, 0.25, 0.25], ["Ga", "32f", 0.1244, 0.1244, 0.1244], ["Ga", "32f", 0.3459, 0.3459, 0.3459]]}}, "values": {"formation_energy_eV_per_atom": -0.7, "energy_above_hull_meV_per_atom": 58, "cohesive_energy_eV_per_atom": 4.82, "band_gap_eV": 0.0, "states_at_fermi_level_per_eV_per_atom": 0.52, "unenhanced_sommerfeld_coefficient_mJ_per_K2_per_mol_of_atoms": 1.22, "density_g_per_cm3": 9.63, "volume_Å3_per_atom": 16.24, "magnetic_order": "none", "formation_energy_with_spin_orbit_eV_per_atom": -0.697, "band_gap_with_spin_orbit_eV": 0.0, "states_at_fermi_level_with_spin_orbit_per_eV_per_atom": 0.38, "dimensions_of_bonding": 3, "is_polar": false, "nearest_neighbours_Å": {"Ir–Ga": 2.54, "Sc–Ga": 2.81}, "neighbours": {"Sc": "8 Ga (4 at 2.81 and 4 at 2.89 Å) and 4 Ir at 3.11 Å", "Ir1": "8 Ga at 2.66 Å [cube]", "Ir2": "8 Ga (4 at 2.54 and 4 at 2.68 Å) and 4 Sc at 3.11 Å", "Ga1": "4 Ir (1 at 2.66 and 3 at 2.68 Å), 6 Ga (3 at 2.79 and 3 at 3.07 Å) and 3 Sc at 2.89 Å", "Ga2": "3 Ir at 2.54 Å, 3 Ga at 2.79 Å and 3 Sc at 2.81 Å"}, "shortest_distances_of_other_pairs_Å": {"Sc–Sc": 3.86}, "lowest_mixture_of_other_formulas": [{"formula": "Sc2Ir3Ga9", "space_group": "Cmcm", "share_of_atoms": 0.616, "formation_energy_eV_per_atom": -0.663, "structure_is_by_analogy": true}, {"formula": "Sc6Ir5Ga7", "space_group": "P6_3/mcm", "share_of_atoms": 0.357, "formation_energy_eV_per_atom": -0.943, "structure_is_from": "OQMD"}, {"formula": "Ir3Ga5", "space_group": "P-4n2", "share_of_atoms": 0.028, "formation_energy_eV_per_atom": -0.517, "structure_is_from": "the Materials Project"}], "energy_above_that_mixture_meV_per_atom": 58}, "notes_on_the_results": {"notes": ["The relaxed crystal is itself among the listed phases, one from the Materials Project, and the Materials Project or the COD lists a sample in its space group.", "No lower state came from starting with parallel or opposed spins."]}, "run_times": {"relaxation_and_ground_state": ["The learned potential PET-MAD, first guess at the structure, which DFT may not use (29 atoms): 12 s on 4 vCPUs (Intel Xeon).", "r²SCAN single point, 5 runs (29 atoms): from 13 s (4×4×4 k-mesh, light settings) to 32 s (4×4×4 k-mesh, spin-polarised, light settings) on 4 vCPUs (AMD EPYC), summing to 2.2 min.", "r²SCAN single point, 6 runs: from 15 s (29 atoms, 6×6×6 k-mesh) to 52 s (58 atoms, 32 k-points, spin-polarised, light settings) on 16 vCPUs (AMD EPYC), summing to 3.4 min.", "r²SCAN relaxation (29 atoms, 5×5×5 k-mesh, 4 steps): 16 s on 16 vCPUs (AMD EPYC).", "r²SCAN single point with band energies (29 atoms, 5×5×5 k-mesh, bands at 32 k-points): 23 s on 16 vCPUs (AMD EPYC).", "r²SCAN single point with density of states (29 atoms, 4×4×4 k-mesh, 8×8×8 k-mesh for the density of states): 13 s on 16 vCPUs (AMD EPYC).", "r²SCAN+SOC single point with density of states (29 atoms, 4×4×4 k-mesh, 8×8×8 k-mesh for the density of states): 42 s on 16 vCPUs (AMD EPYC).", "Together these used 89 vCPU-minutes."]}}